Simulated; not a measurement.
{"material": "GaN with Mg on 8.33% of the cation sites and Hf on 8.33% of the cation sites, stress-free", "series": ["Wurtzites with 4 Mg on cation sites and 4 Hf on cation sites, in a cell of 48 formula units, stress-free: the host changes", "GaN with 4 Mg on cation sites and 4 X on cation sites, in a cell of 48 formula units, stress-free: the element X changes", "GaN with n Mg on cation sites and n Hf on cation sites, in a cell of 48 formula units, stress-free: the number n changes", "GaN with 4 X on cation sites and 4 Hf on cation sites, in a cell of 48 formula units, stress-free: the element X changes"], "method": "Plane-wave PAW DFT in our DFT code, with static nuclei, in a neutral periodic cell of 48 formula units, Ga40Mg4Hf4N48. Structures were searched with the learned potential PET-MAD, which also proposed the steps, and relaxed on r²SCAN+rVV10's forces at the k-point (¼, ¼, ¼). Values in r²SCAN, PBEsol and LDA are each relaxed again in that functional, on its own lattice, and HSE06's are single points on the r²SCAN+rVV10 structures. Energies, gaps and charges are taken on four k-points that include Γ, after a search for lower electronic states, which also tries spin in the main method, and in the others if the gap is narrow. A gap is between the last filled and the first empty level there, a defect's included. The smooth cutoff is centred at 570 eV, or 510 eV in HSE06. The cell's size and c/a are free, and it keeps its hexagonal or cubic shape. The cations are in one fixed quasi-random arrangement. Coordinations are Hoppe's effective ones, with their weighted bond lengths. The layered structure is the wurtzite's own cell, relaxed with each column's mean buckling held at zero, so it needn't be a minimum. Rock salt and zinc blende have a quasi-random arrangement of their own. Two cells' levels are lined up by the mean electrostatic potential at their N atoms. There is no vibrational, surface or interface energy.", "known_errors": ["The checks against measurements give mean differences, for r²SCAN+rVV10 unless another method is named. Our marks were set beforehand. A value's is in brackets, and changes between compositions or stresses have to be within 50% of their size, with 80% going the right way.", "The lattice constant a, against AlScN and GaScN films: 0.8% off on 13 values (mark 1%); the changes are 31% off; 9 of 9 go the right way. This met our marks.", "The ratio c/a, against AlScN, AlBN, GaScN and ZnMgO films: 0.9% off on 20 values (mark 1.5%); the changes are 33% off; 12 of 12 go the right way. This met our marks.", "The HSE06 gap, against AlScN, AlBN, AlYN and ZnMgO films: 12% off on 13 values (mark 10%); the changes are 39% off; 7 of 8 go the right way. This missed our marks.", "The dopant's share past which rock salt is lower than wurtzite, against where it first appears in films: 33% off on 4 values (mark 25%). This missed our marks. It's 49% against 35 to 40% in AlScN, 37% against 58% in ZnMgO, and 19% against 30% in AlCrN.", "Other dopants weren't checked, nor the effects of vacancies or strain.", "VASP's r²SCAN+rVV10 differs by 1% on 7 energies (of 339 meV per formula unit on average).", "In undoped crystals, on 33 energies (of 350 meV per formula unit on average), the differences from the RPA are 3% for r²SCAN+rVV10, 5% for r²SCAN, 9% for PBEsol, 6% for LDA and 4% for HSE06.", "A doped cell's stress-free phases are searched twice, the second time harder. So a lower form may remain.", "Another quasi-random arrangement of the dopants changed 36 energies between phases by 5% on average, and 27 meV per formula unit at most."], "energy_over_the_wurtzite_phase_meV_per_formula_unit": {"layered hexagonal (held flat)": {"r²SCAN+rVV10": 340.3, "r²SCAN": 348.3, "PBEsol": 322.3, "LDA": 333.2, "HSE06": 342.9, "methods_agree_on_the_sign": "yes"}, "rock salt": {"r²SCAN+rVV10": 622.6, "r²SCAN": 677.8, "PBEsol": 594.0, "LDA": 603.2, "HSE06": 681.6, "methods_agree_on_the_sign": "yes"}, "zinc blende": {"r²SCAN+rVV10": 17.7, "r²SCAN": 17.9, "PBEsol": 15.1, "LDA": 14.1, "HSE06": 23.2, "methods_agree_on_the_sign": "yes"}}, "lowest_of_these": {"r²SCAN+rVV10": "wurtzite", "r²SCAN": "wurtzite", "PBEsol": "wurtzite", "LDA": "wurtzite", "HSE06": "wurtzite"}, "changes": {"from": "GaN, stress-free", "the layered hexagonal (held flat) phase's energy over the wurtzite phase's, in meV per formula unit": {"r²SCAN+rVV10": -149.9, "r²SCAN": -147.1, "PBEsol": -145.8, "LDA": -153.8, "HSE06": -146.8, "methods_agree_on_the_sign": "yes"}, "the rock salt phase's energy over the wurtzite phase's, in meV per formula unit": {"r²SCAN+rVV10": -268.7, "r²SCAN": -269.3, "PBEsol": -266.5, "LDA": -277.4, "HSE06": -273.5, "methods_agree_on_the_sign": "yes"}, "the zinc blende phase's energy over the wurtzite phase's, in meV per formula unit": {"r²SCAN+rVV10": 4.0, "r²SCAN": 3.9, "PBEsol": 3.5, "LDA": 3.3, "HSE06": 4.3, "methods_agree_on_the_sign": "yes"}, "the wurtzite phase's gap, in eV": {"r²SCAN+rVV10": -0.1, "r²SCAN": -0.09, "PBEsol": -0.09, "LDA": -0.12, "HSE06": -0.15, "methods_agree_on_the_sign": "yes"}, "the wurtzite phase's last filled and first empty levels, in eV": {"HSE06": [-0.03, -0.18]}}, "phases": {"wurtzite": {"search": "PET-MAD relaxed 51 starts, of which 51 kept this phase, and r²SCAN+rVV10 refined 2.", "r²SCAN+rVV10": {"a_A": 3.229, "c_A": 5.189, "c_over_a": 1.607, "mean_u": 0.3806, "least_and_most_buckling_of_a_column_A": [0.47, 0.67], "volume_per_cation_site_A3": 23.42, "by_element": {"Ga": {"coordination": 4.0, "bond_A": 1.949, "bader_charge_e": 1.66}, "Mg": {"coordination": 4.0, "bond_A": 2.057, "bader_charge_e": 1.7}, "Hf": {"coordination": 4.0, "bond_A": 2.04, "bader_charge_e": 2.33}, "N": {"coordination": 3.9, "bond_A": 1.964, "bader_charge_e": -1.72}}}, "r²SCAN": {"a_A": 3.235, "c_A": 5.202}, "PBEsol": {"a_A": 3.233, "c_A": 5.2}, "LDA": {"a_A": 3.203, "c_A": 5.153}, "gap_eV": {"r²SCAN+rVV10": 2.27, "r²SCAN": 2.27, "PBEsol": 1.8, "LDA": 2.01, "HSE06": 3.11}}, "layered hexagonal (held flat)": {"r²SCAN+rVV10": {"a_A": 3.361, "c_A": 4.646, "c_over_a": 1.382, "mean_u": 0.5, "least_and_most_buckling_of_a_column_A": [0.0, 0.0], "volume_per_cation_site_A3": 22.73, "by_element": {"Ga": {"coordination": 3.7, "bond_A": 1.958, "bader_charge_e": 1.69}, "Mg": {"coordination": 4.3, "bond_A": 2.092, "bader_charge_e": 1.71}, "Hf": {"coordination": 4.5, "bond_A": 2.078, "bader_charge_e": 2.37}, "N": {"coordination": 3.8, "bond_A": 1.976, "bader_charge_e": -1.75}}}, "r²SCAN": {"a_A": 3.362, "c_A": 4.684}, "PBEsol": {"a_A": 3.367, "c_A": 4.657}, "LDA": {"a_A": 3.338, "c_A": 4.609}, "gap_eV": {"r²SCAN+rVV10": 1.77, "r²SCAN": 1.75, "PBEsol": 1.3, "LDA": 1.53, "HSE06": 2.57}, "last_filled_and_first_empty_levels'_shifts_from_the_wurtzite_phase_eV": {"HSE06": [0.54, -0.01]}}, "rock salt": {"search": "PET-MAD relaxed 51 starts, of which 51 kept this phase, and r²SCAN+rVV10 refined 2.", "r²SCAN+rVV10": {"a_A": 4.258, "volume_per_cation_site_A3": 19.3, "by_element": {"Ga": {"coordination": 5.9, "bond_A": 2.114, "bader_charge_e": 1.74}, "Hf": {"coordination": 5.9, "bond_A": 2.166, "bader_charge_e": 2.44}, "Mg": {"coordination": 5.9, "bond_A": 2.188, "bader_charge_e": 1.72}, "N": {"coordination": 5.9, "bond_A": 2.124, "bader_charge_e": -1.8}}}, "r²SCAN": {"a_A": 4.267}, "PBEsol": {"a_A": 4.266}, "LDA": {"a_A": 4.228}, "gap_eV": {"r²SCAN+rVV10": 1.7, "r²SCAN": 1.68, "PBEsol": 1.12, "LDA": 1.16, "HSE06": 2.44}, "last_filled_and_first_empty_levels'_shifts_from_the_wurtzite_phase_eV": {"HSE06": [0.13, -0.54]}}, "zinc blende": {"search": "PET-MAD relaxed 51 starts, of which 51 kept this phase, and r²SCAN+rVV10 refined 2.", "r²SCAN+rVV10": {"a_A": 4.543, "volume_per_cation_site_A3": 23.44, "by_element": {"Ga": {"coordination": 4.0, "bond_A": 1.951, "bader_charge_e": 1.64}, "Hf": {"coordination": 4.0, "bond_A": 2.034, "bader_charge_e": 2.31}, "Mg": {"coordination": 4.0, "bond_A": 2.05, "bader_charge_e": 1.69}, "N": {"coordination": 4.0, "bond_A": 1.964, "bader_charge_e": -1.7}}}, "r²SCAN": {"a_A": 4.553}, "PBEsol": {"a_A": 4.551}, "LDA": {"a_A": 4.509}, "gap_eV": {"r²SCAN+rVV10": 2.04, "r²SCAN": 2.04, "PBEsol": 1.57, "LDA": 1.78, "HSE06": 2.9}, "last_filled_and_first_empty_levels'_shifts_from_the_wurtzite_phase_eV": {"HSE06": [0.05, -0.16]}}}, "r²SCAN+rVV10_structure_of_the_wurtzite_phase": {"cell_A": [[9.686, 0.0, 0.0], [0.0, 11.184, 0.0], [0.0, 0.0, 10.379]], "fractional_positions": {"Ga": "0.9990 0.9993 0.9982; 0.1665 0.2468 0.9981; 0.0020 0.1622 0.2513; 0.1644 0.4084 0.2500; 0.9997 0.9987 0.5021; 0.1655 0.2445 0.5027; 0.9998 0.1659 0.7500; 0.1663 0.4135 0.7503; 0.0043 0.5017 0.9948; 0.1612 0.7549 0.9952; 0.0010 0.6713 0.2544; 0.1631 0.9237 0.2529; 0.9973 0.5005 0.5068; 0.1614 0.7578 0.5050; 0.0010 0.6684 0.7485; 0.1666 0.9191 0.7498; 0.3335 0.9996 0.9982; 0.5015 0.2490 0.9984; 0.3324 0.1670 0.2509; 0.5000 0.4046 0.2511; 0.5012 0.2426 0.5037; 0.3349 0.1627 0.7501; 0.3334 0.4939 0.9993; 0.4998 0.7551 0.9905; 0.5018 0.9284 0.2545; 0.5027 0.7582 0.5077; 0.4979 0.9187 0.7500; 0.8320 0.2460 0.9941; 0.6659 0.1601 0.2520; 0.6682 0.9984 0.5030; 0.8334 0.2453 0.5051; 0.6649 0.1660 0.7506; 0.8340 0.4167 0.7526; 0.6626 0.4987 0.9905; 0.8379 0.7532 0.9940; 0.8347 0.9233 0.2524; 0.6711 0.4989 0.5102; 0.8363 0.7529 0.5058; 0.6686 0.6689 0.7493; 0.8352 0.9178 0.7514", "Mg": "0.3327 0.0018 0.4997; 0.4999 0.4125 0.7504; 0.3315 0.6683 0.7575; 0.6670 0.0003 0.9964", "Hf": "0.3285 0.6704 0.2309; 0.3322 0.4989 0.4962; 0.8364 0.4129 0.2452; 0.6688 0.6721 0.2481", "N": "0.9991 0.0018 0.1877; 0.1637 0.2473 0.1874; 0.9984 0.1653 0.4394; 0.1548 0.4123 0.4378; 0.9992 0.0022 0.6893; 0.1657 0.2481 0.6905; 0.9999 0.1662 0.9387; 0.1665 0.4142 0.9404; 0.0087 0.5055 0.1869; 0.1540 0.7594 0.1866; 0.9989 0.6645 0.4411; 0.1578 0.9156 0.4364; 0.0002 0.4994 0.6930; 0.1596 0.7548 0.6895; 0.0008 0.6654 0.9379; 0.1654 0.9186 0.9403; 0.3317 0.0014 0.1902; 0.5022 0.2443 0.1893; 0.3323 0.1771 0.4352; 0.5120 0.4127 0.4396; 0.3313 0.9990 0.6957; 0.4997 0.2404 0.6871; 0.3332 0.1672 0.9411; 0.4979 0.4161 0.9483; 0.3329 0.4883 0.1982; 0.5022 0.7627 0.1852; 0.3329 0.6759 0.4324; 0.5082 0.9153 0.4386; 0.3247 0.4971 0.6856; 0.5065 0.7525 0.6913; 0.3304 0.6643 0.9664; 0.4924 0.9150 0.9366; 0.6690 0.9994 0.1944; 0.8342 0.2411 0.1868; 0.6695 0.1653 0.4403; 0.8343 0.4150 0.4421; 0.6693 0.9996 0.6912; 0.8341 0.2511 0.6914; 0.6664 0.1744 0.9360; 0.8354 0.4177 0.9458; 0.6599 0.4978 0.1866; 0.8419 0.7553 0.1869; 0.6687 0.6654 0.4441; 0.8345 0.9156 0.4407; 0.6749 0.5037 0.6933; 0.8351 0.7510 0.6912; 0.6680 0.6675 0.9435; 0.8415 0.9135 0.9366"}}, "run_times": ["one phase's search with PET-MAD, and its r²SCAN+rVV10 relaxations in our DFT code, 6 runs (96 atoms): 78 to 246 s each on 8 vCPUs (AMD EPYC, Intel Xeon).", "one route's r²SCAN+rVV10 relaxations and elastic bands in our DFT code, with starts and steps from PET-MAD (96 atoms): 466 s on 8 vCPUs (AMD EPYC).", "r²SCAN+rVV10 single points in our DFT code, with a search for lower electronic states and Bader charges (96 atoms): 1,064 s on 8 vCPUs (Intel Xeon).", "the phases, bands and saddle relaxed again in r²SCAN, in our DFT code, with steps from PET-MAD (96 atoms): 823 s on 8 vCPUs (Intel Xeon).", "r²SCAN single points in our DFT code, with a search for lower electronic states (96 atoms): 583 s on 8 vCPUs (Intel Xeon).", "the phases, bands and saddle relaxed again in PBEsol, in our DFT code, with steps from PET-MAD (96 atoms): 416 s on 8 vCPUs (AMD EPYC).", "PBEsol single points in our DFT code, with a search for lower electronic states (96 atoms): 130 s on 8 vCPUs (Intel Xeon).", "the phases, bands and saddle relaxed again in LDA, in our DFT code, with steps from PET-MAD (96 atoms): 555 s on 8 vCPUs (Intel Xeon).", "LDA single points in our DFT code, with a search for lower electronic states (96 atoms): 124 s on 8 vCPUs (Intel Xeon).", "HSE06 single points in our DFT code, with a search for lower electronic states (96 atoms): 1,284 s on 16 vCPUs (AMD EPYC)."]}